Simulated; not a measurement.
{"formula": "MgZn4Bi", "space_group": "F-43m", "property": "relaxed structure and formation energy", "method": {"name": "r²SCAN", "program": "our DFT code", "known_error": "On alloys and other crystals with few anions or none in our tests, it missed measured formation enthalpies by 0.05 eV per atom and volumes by 1.5% on average. Its competing phases and elements may have used any of our builds. Put on one zero, their energies agreed within 0.13 meV per atom in nine of ten, but about one magnetic run in fifty ended in another state."}, "notes": ["A learned potential took the relaxation's first steps, and DFT finished it. No distortion of lower symmetry was looked for, except any that an order of spins or orbitals brings, so the crystal may be unstable against one.", "The values with spin–orbit coupling rest on a further run, with no atom moved. All the others leave it out. In our tests on six compounds, our DFT code and VASP differed by 0.01 eV per atom on average in the coupling's effect on the formation energy.", "The hull is built from a list of measured and predicted phases of these elements, in the same method. Most of those were relaxed by a learned potential and then loosely by DFT, which in a few left the potential's cell as it was.", "Without spin–orbit coupling, which lowers free atoms of Tl, Pb, Bi and Po, the cohesive energy is too high.", "The formation energy is relative to hcp Mg, hcp Zn and rhombohedral Bi.", "Our list of phases has no other structure of this formula, so none was compared."], "structure": {"cell": {"a": 7.604}, "sites": [["Mg", "4a", 0, 0, 0], ["Zn", "16e", 0.6264, 0.6264, 0.6264], ["Bi", "4c", 0.25, 0.25, 0.25]], "relaxed_in": "r²SCAN", "before_relaxation": {"source": "a calculated one from the Alexandria database", "space_group": "F-43m", "cell": {"a": 7.717}, "sites": [["Mg", "4a", 0, 0, 0], ["Zn", "16e", 0.6259, 0.6259, 0.6259], ["Bi", "4c", 0.25, 0.25, 0.25]]}}, "values": {"formation_energy_eV_per_atom": 0.081, "energy_above_hull_meV_per_atom": 172, "cohesive_energy_eV_per_atom": 1.57, "band_gap_eV": 0.0, "states_at_fermi_level_per_eV_per_atom": null, "unenhanced_sommerfeld_coefficient_mJ_per_K2_per_mol_of_atoms": null, "density_g_per_cm3": 7.48, "volume_Å3_per_atom": 18.32, "magnetic_order": "none", "formation_energy_with_spin_orbit_eV_per_atom": 0.099, "band_gap_with_spin_orbit_eV": 0.0, "states_at_fermi_level_with_spin_orbit_per_eV_per_atom": null, "dimensions_of_bonding": 3, "is_polar": false, "nearest_neighbours_Å": {"Zn–Zn": 2.66, "Mg–Zn": 3.15, "Zn–Bi": 3.16}, "neighbours": {"Mg": "12 Zn at 3.15 Å and 4 Bi at 3.29 Å", "Zn": "6 Zn (3 at 2.66 and 3 at 2.72 Å), 3 Mg at 3.15 Å and 3 Bi at 3.16 Å [icosahedron]", "Bi": "12 Zn at 3.16 Å and 4 Mg at 3.29 Å"}, "lowest_mixture_of_other_formulas": [{"formula": "Mg2Zn11", "space_group": "Pm-3", "share_of_atoms": 0.788, "formation_energy_eV_per_atom": -0.084, "structure_is_from": "the Materials Project"}, {"formula": "Bi", "share_of_atoms": 0.136}, {"formula": "Mg3Bi2", "space_group": "Ia-3", "share_of_atoms": 0.076, "formation_energy_eV_per_atom": -0.324, "structure_is_from": "the Materials Project"}], "energy_above_that_mixture_meV_per_atom": 172}, "notes_on_the_results": {"notes": ["No lower state came from starting with parallel spins.", "No value is given for the states at the Fermi level or the Sommerfeld coefficient, since the k-mesh may be too coarse for them."]}, "run_times": {"relaxation_and_ground_state": ["The learned potential PET-MAD, first guess at the structure, which DFT may not use (6 atoms): 12 s on 4 vCPUs (Intel Xeon).", "Our DFT code, r²SCAN single point, 5 runs (6 atoms): from 6 s (7×7×7 k-mesh, light settings) to 12 s (9×9×9 k-mesh) on 4 vCPUs (Intel Xeon), summing to 50 s.", "Our DFT code, r²SCAN relaxation (6 atoms, 7×7×7 k-mesh, 5 steps): 12 s on 4 vCPUs (Intel Xeon).", "Our DFT code, r²SCAN single point with band energies (6 atoms, 432 k-points, bands at 72 k-points): 18 s on 4 vCPUs (Intel Xeon).", "Our DFT code, r²SCAN single point with density of states (6 atoms, 6×6×6 k-mesh, 12×12×12 k-mesh for the density of states): 10 s on 4 vCPUs (Intel Xeon).", "Our DFT code, r²SCAN+SOC single point with density of states (6 atoms, 6×6×6 k-mesh, 12×12×12 k-mesh for the density of states): 7 s on 16 vCPUs (AMD EPYC).", "Together these used 8.7 vCPU-minutes."]}}